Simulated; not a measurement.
{"formula": "ScAs3O9", "space_group": "Cc", "property": "elastic stiffness", "method": {"name": "r²SCAN, from the stresses under strains of about 1% with the atoms relaxed, at 0 K", "program": "dft", "known_error": "In our tests of r²SCAN on semiconductors and insulators without moments, the bulk modulus was typically 6% from the measured one (167 crystals), and the shear modulus 4%, mostly too high (57)."}, "notes": ["The constants are the independent ones, in Voigt's notation, with x along a and y in the plane of a and b.", "The first three moduli are a polycrystal's, as Hill's means of Reuss's and Voigt's bounds, and they give the sound speeds and the Debye temperature. The hydrostatic bulk modulus is a single crystal's, in the limit of zero pressure. The minimum conductivity is Cahill's estimate of what vibrations alone would carry in the same solid fully disordered, at high temperature, and isn't the crystal's.", "An elastically stable crystal can still have unstable vibrations.", "The remaining notes are on the crystal's structure and ground state.", "The gap in r²SCAN is typically 20 to 30% too narrow, by our tests."], "values": {"bulk_modulus_GPa": 39.3, "shear_modulus_GPa": 28.8, "young_modulus_GPa": 69.5, "poisson_ratio": 0.21, "elastically_stable": true, "elastic_constants_GPa": {"C11": 87.2, "C12": 32.5, "C13": 15.0, "C22": 81.2, "C23": 25.5, "C33": 55.7, "C44": 30.3, "C55": 28.2, "C66": 40.9, "C15": -11.3, "C25": -2.4, "C35": -2.8, "C46": 1.1}, "density_g_per_cm3": 3.58, "hydrostatic_bulk_modulus_GPa": 37.5, "bulk_modulus_bounds_GPa": [37.5, 41.1], "shear_modulus_bounds_GPa": [27.7, 30.0], "universal_anisotropy_index": 0.5, "bulk_over_shear_modulus": 1.36, "young_moduli_along_x_y_z_GPa": [70.0, 61.5, 47.3], "linear_compressibilities_along_x_y_z_per_TPa": [7.88, 4.97, 13.8], "longitudinal_sound_speed_km_per_s": 4.66, "transverse_sound_speed_km_per_s": 2.84, "mean_sound_speed_km_per_s": 3.13, "debye_temperature_K": 380, "minimum_lattice_thermal_conductivity_W_per_m_K": 0.96}, "structure": {"cell": {"a": 14.098, "b": 6.803, "c": 10.083, "beta": 127.53}, "sites": [["Sc", "4a", 0, 0.2323, 0], ["As", "4a", 0.1373, 0.107, 0.8233], ["As", "4a", 0.2382, 0.4435, 0.7203], ["As", "4a", 0.3606, 0.0791, 0.6731], ["O", "4a", 0.0259, 0.1107, 0.8338], ["O", "4a", 0.1296, 0.0526, 0.1952], ["O", "4a", 0.1483, 0.3425, 0.7673], ["O", "4a", 0.1521, 0.3935, 0.0761], ["O", "4a", 0.2519, 0.2579, 0.6124], ["O", "4a", 0.2784, 0.0954, 0.0162], ["O", "4a", 0.3664, 0.488, 0.3941], ["O", "4a", 0.4019, 0.0255, 0.3474], ["O", "4a", 0.4621, 0.1721, 0.6605]], "relaxed_in": "r²SCAN", "starting_structure": "a calculated one from the Alexandria database"}, "ground_state": {"method": "r²SCAN", "program": "dft", "energy_above_hull_meV_per_atom": 20, "magnetic_order": "none"}, "run_times": {"this_property": ["r²SCAN relaxation in a fixed cell for the elastic constants, 9 runs (26 atoms, 48 k-points): from 16 s (1 step) to 36 s (6 steps) on 16 vCPUs (AMD EPYC), summing to 4.3 min."]}}